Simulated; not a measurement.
{"material": "A free film of tetragonal (P4₂/nmc) ZrO2 with (101) faces, 6 layers of cations thick, at its crystal's own lattice, bare, doped with 1 × (1 Sn for Zr) in the cell", "series": ["A free film of tetragonal (P4₂/nmc) ZrO2 with (101) faces, 6 layers of cations thick, at its crystal's own lattice, bare, doped with 1 × (a dopant's neutral group) in the cell. What changes is the dopant.", "A free film of a compound in the phase tetragonal (P4₂/nmc) with (101) faces, 6 layers of cations thick, at its crystal's own lattice, bare, doped with 1 × (1 Sn for the host's cation) in the cell. What changes is the compound.", "A free film of ZrO2, 6 layers of cations thick, with 4 in each, at its crystal's own lattice, doped with 1 × (1 Sn for Zr) in the cell. What changes is the phase and its face."], "method": "Plane-wave PAW DFT in VASP 6.6.1, with static nuclei and a 600 eV cutoff, on a neutral periodic film of Zr23SnO48 with 14 Å of vacuum and a dipole correction. It was cut from the crystal's r²SCAN+rVV10 structure (indexed on a cell of 3.595, 3.595 and 5.204 Å at 90.0°, 90.0° and 90.0°), with a face of 7.189 × 7.275 Å at 60.4°. Energies are on a 1×2 k-mesh that is shifted off Γ. Levels are on a 2×2 one with Γ, which can miss a band's edge, and so are HSE06's energies, as differences from r²SCAN+rVV10's. One-shot HSE06 is HSE06's energy and levels on r²SCAN+rVV10's orbitals, without self-consistency. There is no vibrational energy, substrate or electrode. The cell has 24 cation sites, 4 in each layer, so the dopants aren't dilute. At each depth the learned potential PET-MAD, with an electrostatic term of ours, searched their sites and surroundings, from the undoped film's r²SCAN+rVV10 structure. The dopants stay in the named layers of cations, or for an anion beside them, and anything that only balances their charge may lie about a layer further. The middle is only 2 layers under a face's, so it isn't the bulk. It is both central layers, which dopants may share, so the sign of the vacuum's step there can depend on which the search took. r²SCAN+rVV10 relaxed the lowest few, with every atom free and steps from PET-MAD, and the other functionals' values are single points on the lowest that keeps the phase, or failing that the lowest. For the solution energy the undoped film takes up 1 cation of rutile SnO2 and gives off 1 cation of monoclinic ZrO2. By our own mark, a doped film keeps its phase if the bonds of the half of its cations that lie furthest from the dopants are, as vectors, within 0.16 Å of the undoped film's on average.", "known_errors": ["r²SCAN+rVV10's segregation energies, against 4 estimated from annealed surfaces (Y in ZrO2 and Al2O3, Ca in MgO and Mg in Al2O3): 143% off on average (our mark is 50%), and 3 are too large in size; 4 of 4 have the right sign. This missed our marks. Their trends across dopants, and the solution energies, are unchecked.", "The crystals' ionisation energies in HSE06, one-shot or self-consistent, against 9 from photoemission on oxides and GaN: 7% off on average (our mark is 10%), and 3 are too large in size; the changes between them are 71% off (mark 50%), and 24 of 27 go the right way. This missed our marks.", "A search with twice the effort, from another seed, found a lower form, by over 0.05 eV a cell, in 3 of 35 of the dopants' depths that keep their phase. The largest gain was 1.05 eV a cell, or 70% of their mean solution energy.", "In PBEsol, Quantum ESPRESSO's energies for each area differ from VASP's by 1.1% on average, in 82 of our bare films.", "On average over the 319 of our bare ZrO2 films that had both, one-shot HSE06 differs from self-consistent HSE06 by 0.2% in the energy for each area, +0.05 eV (+0.6%) in the ionisation energy and +0.12 eV (+2.4%) in the gap.", "A dopant's own empty level may be further off. One-shot gaps are wider than self-consistent ones by 10% in TiO2, 32% in CeO2, and within 5% of them in our other compounds that had both.", "A doped film often has several nearly tied forms, and which is lowest can change the vacuum's step by 1 eV, or as much as its whole size."], "thickness_at_the_crystal's_density_nm": 1.77, "segregation_energy_eV_per_Sn": {"about": "The film's energy with the dopants there, over that with them in its middle.", "in the top layer": {"r²SCAN+rVV10": -0.092, "r²SCAN": -0.092, "PBEsol": -0.146, "LDA": -0.179, "one-shot HSE06": -0.131, "methods_agree_on_the_sign": "yes"}, "in the second layer": {"r²SCAN+rVV10": -0.03, "r²SCAN": -0.037, "PBEsol": -0.03, "LDA": -0.033, "one-shot HSE06": -0.059, "methods_agree_on_the_sign": "too close to tell"}}, "about_the_edges": "Against the vacuum beside each face. The film's own edges are its last filled and first empty levels, wherever in the film they lie.", "the_undoped_film's_own_edges_eV": {"r²SCAN+rVV10": {"top": {"ionisation_energy": 7.14, "electron_affinity": 2.93}, "bottom": {"ionisation_energy": 7.14, "electron_affinity": 2.93}, "gap": 4.21}, "one-shot HSE06": {"top": {"ionisation_energy": 7.88, "electron_affinity": 2.45}, "bottom": {"ionisation_energy": 7.88, "electron_affinity": 2.45}, "gap": 5.44}}, "about_the_sites": "Coordinations are Hoppe's effective ones, with their weighted bond lengths, and charges are Bader's.", "with_the_dopants": {"in the top layer": {"search": "PET-MAD relaxed 181 starts, of which 0 left the phase, and r²SCAN+rVV10 relaxed 3. Of PET-MAD's starts, 7 came from the forms that like dopants or hosts take. The others ended +0.00 and +0.00 eV from this one.", "r²SCAN+rVV10_change_in_the_bonds_far_from_them_A": 0.02, "that_change_in_each_layer_from_the_top_A": [0.18, 0.09, 0.03, 0.01, 0.01, 0.04], "solution_energy_eV_per_Sn": {"r²SCAN+rVV10": 0.352, "r²SCAN": 0.363, "PBEsol": 0.199, "LDA": 0.18, "one-shot HSE06": 0.35, "methods_agree_on_the_sign": "yes"}, "change_from_the_undoped_film_in_the_top's_vacuum_over_the_bottom's_eV": {"r²SCAN+rVV10": -0.01, "r²SCAN": -0.01, "PBEsol": -0.01, "LDA": -0.01}, "the_film's_own_edges_eV": {"r²SCAN+rVV10": {"top": {"ionisation_energy": 7.13, "electron_affinity": 3.28}, "bottom": {"ionisation_energy": 7.14, "electron_affinity": 3.29}, "gap": 3.85}, "one-shot HSE06": {"top": {"ionisation_energy": 7.87, "electron_affinity": 2.92}, "bottom": {"ionisation_energy": 7.88, "electron_affinity": 2.94}, "gap": 4.95}}, "r²SCAN+rVV10_sites": [{"what": "Sn", "depth_under_the_top_layer_A": -0.11, "coordination": 4.5, "bond_A": 2.05, "bader_charge_e": 2.45}]}, "in the second layer": {"search": "PET-MAD relaxed 182 starts, of which 0 left the phase, and r²SCAN+rVV10 relaxed 3. Of PET-MAD's starts, 8 came from the forms that like dopants or hosts take. The others ended +0.00 and +0.01 eV from this one.", "r²SCAN+rVV10_change_in_the_bonds_far_from_them_A": 0.01, "that_change_in_each_layer_from_the_top_A": [0.17, 0.12, 0.05, 0.02, 0.01, 0.0], "solution_energy_eV_per_Sn": {"r²SCAN+rVV10": 0.414, "r²SCAN": 0.418, "PBEsol": 0.315, "LDA": 0.326, "one-shot HSE06": 0.422, "methods_agree_on_the_sign": "yes"}, "change_from_the_undoped_film_in_the_top's_vacuum_over_the_bottom's_eV": {"r²SCAN+rVV10": 0.02, "r²SCAN": 0.02, "PBEsol": 0.01, "LDA": 0.01}, "the_film's_own_edges_eV": {"r²SCAN+rVV10": {"top": {"ionisation_energy": 7.14, "electron_affinity": 2.92}, "bottom": {"ionisation_energy": 7.13, "electron_affinity": 2.9}, "gap": 4.22}, "one-shot HSE06": {"top": {"ionisation_energy": 7.88, "electron_affinity": 2.52}, "bottom": {"ionisation_energy": 7.86, "electron_affinity": 2.5}, "gap": 5.36}}, "r²SCAN+rVV10_sites": [{"what": "Sn", "depth_under_the_top_layer_A": 3.01, "coordination": 5.4, "bond_A": 2.057, "bader_charge_e": 2.56}]}, "in the middle": {"search": "PET-MAD relaxed 181 starts, of which 9 left the phase, and r²SCAN+rVV10 relaxed 3. Of PET-MAD's starts, 7 came from the forms that like dopants or hosts take. The others ended +0.00 and +0.00 eV from this one.", "r²SCAN+rVV10_change_in_the_bonds_far_from_them_A": 0.05, "that_change_in_each_layer_from_the_top_A": [0.11, 0.09, 0.1, 0.07, 0.03, 0.02], "solution_energy_eV_per_Sn": {"r²SCAN+rVV10": 0.444, "r²SCAN": 0.455, "PBEsol": 0.345, "LDA": 0.359, "one-shot HSE06": 0.481, "methods_agree_on_the_sign": "yes"}, "change_from_the_undoped_film_in_the_top's_vacuum_over_the_bottom's_eV": {"r²SCAN+rVV10": -0.02, "r²SCAN": -0.02, "PBEsol": -0.02, "LDA": -0.02}, "the_film's_own_edges_eV": {"r²SCAN+rVV10": {"top": {"ionisation_energy": 7.13, "electron_affinity": 2.85}, "bottom": {"ionisation_energy": 7.15, "electron_affinity": 2.87}, "gap": 4.28}, "one-shot HSE06": {"top": {"ionisation_energy": 7.87, "electron_affinity": 2.42}, "bottom": {"ionisation_energy": 7.89, "electron_affinity": 2.44}, "gap": 5.45}}, "r²SCAN+rVV10_sites": [{"what": "Sn", "depth_under_the_top_layer_A": 5.85, "coordination": 5.0, "bond_A": 2.047, "bader_charge_e": 2.55}]}}, "r²SCAN+rVV10_structure_with_the_dopants_in_the_top_layer": {"cell_A": [[7.189, 0.0, 0.0], [3.595, 6.325, 0.0], [0.0, 0.0, 30.6]], "fractional_positions": {"O": "0.0647 0.2983 0.7705; 0.5963 0.2923 0.7623; 0.1393 0.7379 0.7592; 0.6129 0.7462 0.7585; 0.7815 0.9449 0.7208; 0.2582 0.9862 0.7143; 0.2706 0.3890 0.7092; 0.8085 0.4046 0.7074; 0.4271 0.6205 0.6749; 0.9353 0.6258 0.6685; 0.4806 0.0599 0.6631; 0.9598 0.0656 0.6628; 0.1100 0.2793 0.6238; 0.5990 0.2980 0.6213; 0.6202 0.7255 0.6141; 0.1448 0.7274 0.6140; 0.7720 0.9499 0.5757; 0.2701 0.9541 0.5740; 0.3003 0.3894 0.5654; 0.8078 0.3878 0.5652; 0.4418 0.6126 0.5270; 0.9377 0.6200 0.5261; 0.4765 0.0505 0.5173; 0.9682 0.0499 0.5172; 0.1095 0.2770 0.4786; 0.6079 0.2789 0.4783; 0.6403 0.7121 0.4692; 0.1434 0.7114 0.4692; 0.7782 0.9389 0.4305; 0.2770 0.9409 0.4302; 0.8109 0.3758 0.4208; 0.3091 0.3757 0.4207; 0.9474 0.6012 0.3818; 0.4479 0.6008 0.3817; 0.4782 0.0394 0.3731; 0.9772 0.0396 0.3730; 0.1146 0.2646 0.3328; 0.6141 0.2654 0.3327; 0.1460 0.7053 0.3245; 0.6460 0.7053 0.3245; 0.2855 0.9275 0.2869; 0.7853 0.9277 0.2869; 0.8144 0.3648 0.2787; 0.3140 0.3647 0.2787; 0.4527 0.5896 0.2362; 0.9525 0.5902 0.2361; 0.9828 0.0371 0.2295; 0.4822 0.0371 0.2295", "Sn": "0.4496 0.5950 0.7412", "Zr": "0.9568 0.5798 0.7380; 0.9518 0.1130 0.7366; 0.4655 0.0911 0.7345; 0.2877 0.9221 0.6436; 0.7936 0.9211 0.6428; 0.2834 0.4278 0.6425; 0.7871 0.4259 0.6409; 0.6222 0.2508 0.5466; 0.1249 0.2486 0.5462; 0.6202 0.7529 0.5458; 0.1229 0.7524 0.5457; 0.9596 0.5758 0.4502; 0.4604 0.5748 0.4498; 0.9579 0.0788 0.4493; 0.4585 0.0790 0.4492; 0.2971 0.9008 0.3542; 0.7975 0.9000 0.3541; 0.7935 0.4069 0.3523; 0.2931 0.4069 0.3522; 0.6325 0.2248 0.2602; 0.1330 0.2237 0.2601; 0.6283 0.7398 0.2563; 0.1281 0.7398 0.2563"}}, "run_times": ["a crystal's r²SCAN+rVV10 relaxation in VASP, with steps from PET-MAD, 2 runs (12 atoms): 274 to 305 s each on 16 vCPUs (AMD EPYC).", "a search of the faces with the learned potential PET-MAD, 2 runs (72 atoms): 197 to 273 s each on 16 vCPUs (Intel Xeon).", "a film's r²SCAN+rVV10 relaxation in VASP, with steps from PET-MAD, 13 runs (72 atoms): 875 to 2,510 s each on 16 vCPUs (AMD EPYC, Intel Xeon).", "a search of the dopants' sites with the learned potential PET-MAD, 6 runs (72 atoms): 166 to 337 s each on 32 vCPUs (AMD EPYC, Intel Xeon).", "a search of the dopants' sites with the learned potential PET-MAD, 3 runs (72 atoms): 88 to 113 s each on 8 vCPUs (AMD EPYC, Intel Xeon).", "a film's single points in VASP, in r²SCAN+rVV10, r²SCAN, PBEsol and the LDA, with Bader's charges by critic2, 4 runs (72 atoms): 1,569 to 1,977 s each on 16 vCPUs (AMD EPYC, Intel Xeon).", "a film's one-shot HSE06 single point in VASP, after one in r²SCAN+rVV10, 4 runs (72 atoms): 1,350 to 2,036 s each on 32 vCPUs (AMD EPYC, Intel Xeon).", "a crystal's single points in VASP, in r²SCAN+rVV10, r²SCAN, PBEsol and the LDA, with Bader's charges by critic2, 2 runs (6 to 12 atoms): 200 to 263 s each on 8 vCPUs (AMD EPYC).", "a crystal's one-shot HSE06 single point in VASP, after one in r²SCAN+rVV10, 3 runs (6 to 12 atoms): 160 to 312 s each on 8 vCPUs (AMD EPYC).", "a crystal's r²SCAN+rVV10 relaxation in VASP, with steps from PET-MAD (6 atoms): 271 s on 8 vCPUs (AMD EPYC).", "a crystal's single points in VASP, in r²SCAN+rVV10, r²SCAN, PBEsol and the LDA, with Bader's charges by critic2 (12 atoms): 179 s on 16 vCPUs (AMD EPYC)."]}